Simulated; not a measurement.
{"property": "core-level binding energies and their shifts (XPS)", "surface": "bare β-Si₃N₄(0001)", "species": "SiH3(NSi2H6) (trisilylamine), adsorbed whole. 3 of its H are each bonded to 1 Si of the surface.", "structure_from": "r²SCAN+rVV10 in our DFT code relaxed it, after a search with a learned potential. It's the lowest structure found in which the adsorbate stays whole, but the search also met a lower product of a reaction. In that functional it lies at -2.67 eV from the clean slab and the free adsorbate.", "series": ["Core levels after adsorption of the monoaminosilanes on bare β-Si₃N₄(0001), changing the amino group", "Core levels after adsorption of SiH3(NSi2H6) on β-Si₃N₄(0001), changing how the surface is ended"], "slab": "The slab was cut from the bulk crystal, with five atomic planes. Its lowest layers are held at the bulk's places, and their cut bonds are capped with H. Its top was annealed with the learned potential PET-MAD-S 1.6, and r²SCAN+rVV10 then chose among several forms. Here its cell has 48 Si, 61 N and 27 H in all, on 1.50 nm², which makes 0.67 of the added species per nm². This is the cleaved face, whose threefold Si and twofold N atoms have states in the gap. The crystal's own narrow channels run straight through the slab, to its held back. The clean face is metastable, as a rearranged form of a slab of 123 atoms lies about 1.5 eV lower in r²SCAN+rVV10.", "definition": "A binding energy is the energy that takes one electron out of that atom's core shell, with the other electrons relaxed and the nuclei held, as in the main line of an X-ray photoelectron spectrum (XPS). It counts from the clean face's vacuum level, with the substrate's own lines held where they are on the clean face, as spectra are aligned in practice. A measured spectrum counts from the sample's Fermi level, and so lies several eV lower, so it's the distances between the lines here, the substrate's included, that compare with one. A shift is this line less the other, so that a positive one is a higher binding energy. Its initial-state part is the change in the depth of the shell's Kohn–Sham level without a hole, and its final-state part is the rest, which is negative where the hole is better screened. Satellites, multiplets and vibrations are left out.", "method": "Plane-wave PAW DFT in VASP 6.6.1, in r²SCAN, HSE06 and PBEsol, all on that one structure, with a cutoff of 450 eV, real-space projectors, Gaussian smearing of 0.05 eV, the Γ point, and the Coulomb kernel cut off across the vacuum. The PAW files are Si_GW, N_GW and H. Each energy is the difference of two self-consistent total energies, with and without the hole (ΔSCF). The hole is spherical and has no spin, and the rest of the core is frozen. The runs have no spin. The electron leaves the slab. Our own classical correction turns the thin slab, with a hole in every cell, into a thick solid with one hole. It treats the hole as a charge in a layered dielectric (after Komsa and Pasquarello, Phys. Rev. Lett. 110, 095505, 2013), whose permittivity is the slab's own answer to a field in r²SCAN. With a hole the bands' fillings are held, with few or no empty bands, so VASP's warnings of too few bands and of their order are expected. The energy is minimised until a step gains under 3 meV, or for at most 16 steps (twice, if those still gain over 30), in PBEsol from the ground state's orbitals, and then in each other functional from the last one's. That aims at the state which grows out of the ground state, though where the hole pulls an empty level down, electrons can drift into it. Charges are Bader's, from critic2, and count the hole's own. They're only a rough guide to a shift, since a hole makes its atom's basin swell, and the border between two atoms of one element moves easily. So a species' gain of Bader electrons overstates what the hole draws from the slab, most of all where its atom is bonded to the surface. A bond here is a distance within about 0.4 Å of the sum of two covalent radii.", "scale": "The calculation gives only differences, so each functional is made to match one measured line of each element, which no shift depends on: Si 2p3/2 at 107.1 eV in SiH4 gas (our estimate from the 107.3 eV that Ozaki et al., 2016 give for Si 2p, which we take for the doublet's centre); N 1s at 405.52 eV in NH3 gas (as given by Jana and Herbert, 2023).", "known_errors": "Our lab check was on OH, water and small molecules on oxides, half of them on TiO₂. r²SCAN missed 14 measured shifts between two lines of one element in one sample by 0.30 eV on average, or 11% of their mean size (HSE06 by 0.31 eV and PBEsol by 0.29 eV), and by 1.1 at most, and had the right sign in 14 of the 14 of 0.2 eV or more. It missed 4 distances between lines of unlike elements by 0.34 eV on average, or 0.16% (HSE06 by 0.26 eV and PBEsol by 0.53 eV), and by 0.5 at most. That met our own marks. It had no case like this one, with such a species on this sort of substrate, so these values' errors may be larger. On the molecules by which we chose the PAW files, r²SCAN's shifts differed on average from those of all-electron PySCF, whose whole core relaxes, by 0.18 eV for Si (7%; 6 molecules; 0.11 eV in the final-state part alone) and 0.04 eV for N (1%; 8 molecules; 0.02 eV in the final-state part alone). In tests on a few insulators and semiconductors, a line moved by 0.03 eV on average and 0.16 at most with the holes twice as far apart, at the same coverage (21 holes, in PBEsol); by 0.03 eV on average and 0.10 at most with a thicker slab (9 holes, in PBEsol); by 0.01 eV on average and 0.08 at most with a finer k-mesh (15 holes, in PBEsol); by 0.03 eV on average and 0.13 at most with a cutoff of 600 eV and exact projectors (9 holes, in r²SCAN). Between our thin slabs of one compound, the distance of the substrate's own lines from each other varies by up to about 0.4 eV (0.7 in SrTiO₃). No shift of a surface species from a free molecule was checked against measurements, and such a one also has the error of the face's vacuum level. The lines are for this coverage, and include the field of the species in the other cells. In three PBEsol tests outside metals, a quarter of the coverage moved a line by 0.14 to 0.37 eV, or 14 to 27% of the species' change to the vacuum level. A line also depends on its structure: bonds 0.02 Å shorter moved one molecule's Hf 4f by 0.22 eV.", "substrate": {"about": "Its own lines are of a hole on one atom near the clean slab's middle, which is only 3 Å under its outermost atoms, moved by their initial-state shifts to the mean of that element's atoms there.", "binding_energy_eV": {"Si 2p3/2": {"r²SCAN": 106.81, "HSE06": 106.81, "PBEsol": 106.73}, "N 1s": {"r²SCAN": 402.64, "HSE06": 402.66, "PBEsol": 402.81}}, "standard_deviation_of_those_atoms'_levels_in_r²SCAN_eV": {"Si": 0.15, "N": 0.25}, "electronic_permittivity_in_the_slab's_middle_in_r²SCAN": 4.3, "change_of_the_vacuum_level_from_the_clean_face's_in_r²SCAN_eV": -0.99}, "lines": [{"line": "Si 2p3/2", "atom": "Si1", "which_is": "Si in SiH3(NSi2H6), bonded to 3 H and N", "atoms_like_it_with_itself": 3, "bond_lengths_ang": {"H": [1.47, 1.48, 1.54], "N": [1.73]}, "height_over_the_clean_face's_outermost_heavy_atom_ang": 1.9, "binding_energy_eV": {"r²SCAN": 107.71, "HSE06": 107.86, "PBEsol": 107.54}, "shifts": [{"from": "the substrate's own line", "eV": {"r²SCAN": 0.9, "HSE06": 1.05, "PBEsol": 0.81}, "initial-state_part_in_r²SCAN_eV": 0.98, "final-state_part_in_r²SCAN_eV": -0.08}, {"from": "free SiH3(NSi2H6)'s Si bonded to 3 H and N", "eV": {"r²SCAN": 0.55, "HSE06": 0.71, "PBEsol": 0.43}, "initial-state_part_in_r²SCAN_eV": 2.27, "final-state_part_in_r²SCAN_eV": -1.72}], "in_r²SCAN": {"bader_charge_without_and_with_the_hole_e": [2.74, 2.07], "species'_gain_of_bader_electrons_with_the_hole": 0.35, "correction_for_the_hole's_images_already_included_eV": 2.08}}, {"line": "N 1s", "atom": "N2", "which_is": "N in SiH3(NSi2H6), bonded to 3 Si", "atoms_like_it_with_itself": 1, "bond_lengths_ang": {"Si": [1.73, 1.73, 1.73]}, "height_over_the_clean_face's_outermost_heavy_atom_ang": 1.8, "binding_energy_eV": {"r²SCAN": 404.45, "HSE06": 404.52, "PBEsol": 404.48}, "shifts": [{"from": "the substrate's own line", "eV": {"r²SCAN": 1.81, "HSE06": 1.87, "PBEsol": 1.67}, "initial-state_part_in_r²SCAN_eV": 1.76, "final-state_part_in_r²SCAN_eV": 0.05}, {"from": "free SiH3(NSi2H6)'s N bonded to 3 Si", "eV": {"r²SCAN": 0.58, "HSE06": 0.65, "PBEsol": 0.47}, "initial-state_part_in_r²SCAN_eV": 2.08, "final-state_part_in_r²SCAN_eV": -1.5}], "in_r²SCAN": {"bader_charge_without_and_with_the_hole_e": [-2.28, -1.73], "species'_gain_of_bader_electrons_with_the_hole": 0.3, "correction_for_the_hole's_images_already_included_eV": 2.1}}, {"line": "Si 2p3/2", "atom": "Si3", "which_is": "surface Si bonded to 3 N and H", "atoms_like_it_with_itself": 3, "bond_lengths_ang": {"N": [1.61, 1.72, 1.77], "H": [1.65]}, "height_over_the_clean_face's_outermost_heavy_atom_ang": -0.4, "binding_energy_eV": {"r²SCAN": 106.97, "HSE06": 107.08, "PBEsol": 106.86}, "shifts": [{"from": "the substrate's own line", "eV": {"r²SCAN": 0.16, "HSE06": 0.27, "PBEsol": 0.13}, "initial-state_part_in_r²SCAN_eV": 0.3, "final-state_part_in_r²SCAN_eV": -0.14}], "in_r²SCAN": {"bader_charge_without_and_with_the_hole_e": [2.95, 2.72], "correction_for_the_hole's_images_already_included_eV": 1.88}}], "agreement_of_the_functionals": {"shifts_whose_sign_they_agree_on": 5, "shifts_whose_sign_they_disagree_on": 0, "their_mean_span": "0.21 eV, or 26% of the shifts' mean size"}, "clean_face's_top_atoms'_binding_energies_in_r²SCAN_eV": ["N bonded to 3 Si, 0.0 Å deep: 404.16", "Si bonded to 3 N, 0.5 Å deep: 107.24", "N bonded to 2 Si, 0.2 Å deep: 401.74", "Si bonded to 4 N, 1.6 Å deep: 106.64", "N bonded to 3 Si, 1.7 Å deep: 402.12", "N bonded to 3 Si, 1.7 Å deep: 402.98"], "structure": {"about": "In Å, with z along the outward normal. The atoms with lines are numbered, and the rest of the species and the slab's nearest atoms follow.", "cell_ang": [[13.158, 0.0, 0.0], [-6.579, 11.395, 0.0], [0.0, 0.0, 20.0]], "atoms": ["Si1 0.00 0.00 0.00", "N2 1.55 -0.76 -0.12", "Si3 1.10 -4.53 -2.32", "Si 1.66 -2.48 0.00", "H 2.92 -2.90 0.64", "H 1.61 -3.44 -1.20", "H 0.46 -2.95 0.71", "Si 2.98 0.20 0.00", "H -0.99 -0.88 0.64", "H 0.19 1.28 0.71", "H -0.81 0.52 -1.20", "H 3.99 -0.61 0.71", "H 3.83 0.64 -1.20", "H 2.71 1.49 0.65", "N 1.83 -5.95 -2.17", "Si -1.50 1.51 -2.32", "Si 5.03 0.74 -2.32", "N 1.50 -3.53 -3.66", "N -0.64 -4.57 -1.95", "N 3.97 0.59 -3.66", "N -0.83 0.67 -3.66", "N 3.49 -2.13 -2.15", "N 1.76 1.61 -2.15", "N -0.61 -1.76 -2.15", "N -0.66 3.04 -1.95", "N 5.94 -0.74 -1.95", "N -3.09 1.60 -2.17", "N 5.90 2.08 -2.17", "Si 1.09 -4.38 -5.12", "Si 2.23 -6.78 -3.56", "Si 2.24 0.82 -3.59", "Si -0.17 -0.94 -3.59", "Si 2.56 -2.15 -3.59", "Si -1.45 -3.12 -2.41", "Si -1.49 -6.00 -2.42", "N 1.81 -5.94 -5.09", "N -0.65 -4.56 -5.08", "Si 5.09 -2.17 -2.41"]}, "run_times": ["the ground state of a slab in VASP, in PBEsol and then r²SCAN and then HSE06, with its answer to a field (136 atoms): 876 s on 16 vCPUs (AMD EPYC).", "a core hole of a slab in VASP, in PBEsol and then r²SCAN and then HSE06, 3 runs (136 atoms): 598 to 986 s each on 16 vCPUs (AMD EPYC, Intel Xeon)."]}